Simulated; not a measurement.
{"material": "amorphous SiO₂/largely crystalline HfO₂ with an oxide layer of 50% Ga and 50% Y", "family": "dipole layers between amorphous silica and largely crystalline hafnia", "design": {"dopant": "Ga", "codopant": "Y", "share": 50}, "added_cations_1e14_per_cm2": {"Ga": 3.63, "Y": 3.63}, "method": "Learned potentials made this structure. NEP89 quenched the two films, and PET-MAD relaxed them, and then, with every mass set to 25 u, melted the middle of the stack at 5000 K, held it at 3200 K for 4.5 ps, cooled it to 1400 K in 9 ps and then to 100 K, and relaxed it. r²SCAN at 500 eV (PAW, Γ point, dipole correction) then relaxed it for up to 12 steps, towards 0.12 eV/Å. Atoms tagged 0 stayed where the potentials put them, and those tagged 2 moved as one body. The undoped stacks' and crystalline oxides' values were calculated beforehand in the DFT code, with the same PAW files. A threshold shift is the vacuum step of a blank, which is the same stack with a layer of HfO₂, less this stack's.", "check_against_measurements": "This method missed its check: for six elements, differences between mean shifts were 0.32 V off, where 0.25 was allowed and predicting no change gives 0.44. That supports a large change's direction, and not its size. The other quantities are unchecked. No measured shift was compared for Ga. Measured with Y alone, in other stacks: −0.14 V for 0.1 nm of its oxide, and −0.22 V for 0.7 nm (Zheng et al., IEEE Transactions on Electron Devices, 2022).", "limits": "There is no silicon channel, gate metal or fixed charge, and the layer was put at the interface by hand. The potentials have no explicit long-range electrostatics. PET-MAD's energies favour large dipoles more than r²SCAN's do, so it probably exaggerates differences between layers. The slab's free faces can set its gap. The melt's height is fixed by an assumed volume for each oxide, which the added thickness mostly repeats.", "note": "This is one small glass. Its step scatters from glass to glass by 0.6 to 1.2 V, depending on the layer, so only the mean of many is a prediction. A state's shares are as the DFT code divides it among the atoms, and another division would give other shares.", "zero_of_the_shifts": "The blank only adds HfO₂ to HfO₂, which should shift nothing, yet its vacuum step lies 0.26 ± 0.05 V from that of the stack with no layer, for an unknown cause. So the zero of these shifts is unsure by about that much, and those from the blank were mostly more negative than the measured ones. This layer's mean shift is negative from the blank and positive from the stack with no layer, so the calculation doesn't show which way it moves a threshold.", "threshold_shift_of_all_cells_V": {"mean": -0.249, "standard_error": 0.071, "cells": 126, "mean_from_the_stack_with_no_layer": 0.009}, "r2SCAN": {"vacuum_step_hafnia_less_silica_eV": -1.516, "slab_gap_eV": 4.331, "highest_filled_state_shares": {"O": 0.95, "Si": 0.01, "Hf": 0.03, "Y": 0.01, "Ga": 0.01}, "lowest_empty_state_shares": {"O": 0.42, "Si": 0.0, "Hf": 0.56, "Y": 0.01, "Ga": 0.02}, "threshold_shift_V": -0.379, "largest_force_left_eV_per_angstrom": 0.1, "dopants": {"Ga": {"effective_coordination_number": 4.37, "oxygen_bond_angstrom": 1.889, "share_of_its_oxygens_on_Si": 0.41, "share_of_its_oxygens_on_Hf": 0.65}, "Y": {"effective_coordination_number": 4.52, "oxygen_bond_angstrom": 2.228, "share_of_its_oxygens_on_Si": 0.63, "share_of_its_oxygens_on_Hf": 0.42}}, "Si_O_Si_bridges": 39, "oxygens_on_one_Si": 18, "O_O_bonds": 0}, "structure_from_the_learned_potentials": {"cell_angstrom": [10.5, 10.5, 29.0], "elements": "O O O O Si Si O Si Si Si Si O O Si O O O O Si O O O Si O O O Si Si O Si Si Si Si O O O O Si O O O Si O Si O O O O Si O O O O O O Si Si O Si O O O O O Si O O O O Si O O Hf O O O O O O O O O O O O O O Hf O Hf O Hf O O Hf O O O O O Hf Hf O Hf O O O O O Hf O Hf Hf Hf O Hf O Hf O Hf O O O O O O Hf Hf Hf O Hf O O O Hf Hf Hf O O O O Hf Hf O O O Y O O O O Ga Ga O Y Ga O Y O Ga O O O Y", "tags": "11100110101111110100100100100100010101110111101110000011010011101010010111211112112221122211221212112121222222211222121212121112221211212112111211111111111111111111", "positions_angstrom": [[1.585, 3.065, 10.721], [3.783, 4.467, 14.759], [10.089, 2.378, 12.377], [1.158, 9.436, 7.34], [10.282, 9.322, 8.147], [7.561, 5.15, 11.606], [9.972, 9.113, 12.33], [3.871, 9.848, 6.655], [1.08, 2.016, 11.906], [7.702, 5.45, 6.606], [4.525, 0.001, 9.294], [3.874, 6.836, 10.872], [1.484, 5.674, 11.118], [2.418, 5.397, 14.638], [5.177, 8.891, 12.813], [1.165, 0.47, 11.366], [6.388, 6.367, 6.407], [8.385, 0.847, 10.22], [8.786, 3.986, 8.999], [4.925, 8.612, 6.485], [10.285, 4.434, 9.387], [4.45, 1.598, 8.976], [5.206, 7.167, 7.168], [6.121, 10.152, 9.155], [5.641, 7.363, 8.733], [8.546, 9.056, 5.567], [5.891, 8.301, 14.154], [4.771, 2.083, 7.463], [7.656, 3.997, 5.872], [1.29, 4.503, 10.003], [1.164, 9.407, 5.729], [3.706, 4.853, 8.063], [9.131, 0.048, 5.97], [4.803, 4.938, 9.254], [3.899, 6.18, 7.127], [8.016, 3.919, 10.476], [9.299, 10.493, 7.599], [3.095, 1.03, 13.824], [5.572, 9.31, 15.369], [7.565, 8.256, 13.925], [9.624, 7.906, 7.686], [0.624, 9.438, 11.247], [2.596, 6.553, 13.361], [7.279, 10.201, 10.321], [4.091, 10.107, 10.786], [0.422, 7.996, 5.321], [3.799, 1.391, 15.297], [6.331, 6.005, 11.013], [5.163, 6.36, 9.976], [3.931, 3.467, 7.231], [6.352, 2.299, 7.331], [4.395, 0.877, 6.42], [0.125, 0.099, 5.263], [2.744, 9.601, 5.47], [7.632, 8.707, 10.755], [5.003, 10.32, 12.104], [9.46, 7.758, 6.051], [1.792, 8.302, 11.543], [7.792, 2.586, 6.677], [8.871, 6.288, 5.83], [7.13, 4.122, 12.806], [9.239, 1.726, 15.688], [8.681, 6.213, 12.018], [8.246, 1.367, 5.688], [9.146, 0.547, 16.745], [8.867, 2.793, 7.888], [2.095, 2.136, 13.197], [2.251, 5.004, 8.762], [7.91, 5.144, 8.212], [2.456, 6.835, 11.693], [3.472, 9.816, 8.243], [0.087, 9.274, 9.718], [1.881, 9.48, 18.376], [1.92, 2.715, 16.413], [1.461, 9.529, 23.734], [8.342, 9.524, 19.892], [8.114, 1.003, 18.042], [10.3, 7.834, 15.12], [8.314, 9.676, 16.437], [6.704, 6.031, 23.737], [3.153, 9.556, 20.072], [5.672, 2.475, 19.338], [1.776, 7.779, 21.917], [9.519, 9.534, 23.684], [9.516, 6.038, 23.692], [3.494, 4.19, 17.921], [8.77, 3.807, 17.772], [5.556, 0.781, 23.305], [4.306, 4.288, 21.724], [8.148, 6.034, 22.215], [5.422, 0.271, 17.681], [9.834, 7.765, 19.543], [4.306, 0.781, 21.719], [7.032, 4.283, 21.921], [4.564, 7.849, 19.678], [7.031, 0.782, 21.921], [5.697, 9.618, 19.887], [4.262, 6.041, 23.682], [8.433, 5.963, 20.01], [8.029, 5.741, 15.592], [5.56, 4.283, 23.309], [4.466, 0.786, 19.586], [7.03, 7.783, 21.923], [4.684, 4.395, 19.636], [1.779, 0.781, 21.917], [9.558, 0.783, 21.731], [9.518, 2.532, 23.686], [6.705, 9.533, 23.737], [1.777, 4.285, 21.911], [2.894, 9.53, 22.201], [4.263, 9.534, 23.674], [9.624, 0.811, 19.632], [8.569, 7.631, 15.75], [0.314, 0.781, 23.312], [9.557, 4.285, 21.732], [5.556, 7.782, 23.309], [2.851, 0.872, 18.325], [0.314, 4.282, 23.312], [0.001, 0.337, 17.654], [0.311, 7.78, 23.315], [0.431, 6.059, 19.738], [1.46, 6.028, 23.735], [5.655, 6.168, 20.118], [1.461, 2.535, 23.728], [3.133, 5.877, 19.953], [3.27, 2.653, 20.099], [6.972, 2.875, 17.834], [2.897, 6.033, 22.204], [8.146, 9.533, 22.213], [4.263, 2.534, 23.673], [2.028, 2.733, 18.417], [6.705, 2.532, 23.733], [6.49, 0.377, 11.689], [0.747, 4.403, 17.959], [8.148, 2.532, 22.211], [9.743, 4.239, 19.525], [2.895, 2.534, 22.199], [3.148, 7.803, 18.295], [8.446, 2.56, 20.113], [9.559, 7.78, 21.731], [0.422, 2.422, 19.605], [1.924, 6.155, 18.225], [7.006, 9.47, 18.283], [4.306, 7.781, 21.721], [6.292, 4.725, 18.252], [0.382, 9.578, 19.846], [1.832, 8.322, 14.858], [1.035, 4.637, 14.451], [0.677, 7.81, 17.952], [5.764, 3.119, 16.218], [2.31, 6.321, 16.008], [4.323, 10.325, 16.233], [3.793, 3.154, 16.08], [5.436, 6.805, 14.431], [6.227, 4.888, 14.759], [8.51, 8.035, 12.204], [4.464, 1.07, 12.93], [10.424, 3.614, 15.936], [2.492, 10.069, 13.835], [7.052, 6.317, 18.78], [2.685, 9.519, 16.472], [8.413, 7.583, 17.967], [5.948, 7.764, 18.111], [8.1, 2.102, 11.924]]}, "structure_after_r2SCAN": {"cell_angstrom": [10.5, 10.5, 29.0], "elements": "O O O O Si Si O Si Si Si Si O O Si O O O O Si O O O Si O O O Si Si O Si Si Si Si O O O O Si O O O Si O Si O O O O Si O O O O O O Si Si O Si O O O O O Si O O O O Si O O Hf O O O O O O O O O O O O O O Hf O Hf O Hf O O Hf O O O O O Hf Hf O Hf O O O O O Hf O Hf Hf Hf O Hf O Hf O Hf O O O O O O Hf Hf Hf O Hf O O O Hf Hf Hf O O O O Hf Hf O O O Y O O O O Ga Ga O Y Ga O Y O Ga O O O Y", "tags": "11100110101111110100100100100100010101110111101110000011010011101010010111211112112221122211221212112121222222211222121212121112221211212112111211111111111111111111", "positions_angstrom": [[1.557, 3.131, 10.625], [3.743, 4.601, 14.56], [10.053, 2.428, 12.276], [1.158, 9.436, 7.34], [10.282, 9.322, 8.147], [7.59, 5.181, 11.568], [10.003, 9.192, 12.305], [3.871, 9.848, 6.655], [1.042, 2.099, 11.79], [7.702, 5.45, 6.606], [4.532, 0.002, 9.276], [3.872, 6.882, 10.783], [1.443, 5.776, 11.048], [2.381, 5.518, 14.45], [5.071, 8.934, 12.837], [1.149, 0.559, 11.249], [6.388, 6.367, 6.407], [8.346, 0.921, 10.212], [8.786, 3.986, 8.999], [4.925, 8.612, 6.485], [10.259, 4.51, 9.354], [4.45, 1.598, 8.976], [5.206, 7.167, 7.168], [6.123, 10.16, 9.128], [5.641, 7.363, 8.733], [8.546, 9.056, 5.567], [5.903, 8.418, 14.133], [4.771, 2.083, 7.463], [7.656, 3.997, 5.872], [1.255, 4.577, 9.965], [1.164, 9.407, 5.729], [3.706, 4.853, 8.063], [9.131, 0.048, 5.97], [4.815, 4.931, 9.245], [3.899, 6.18, 7.127], [8.016, 3.93, 10.469], [9.299, 10.493, 7.599], [3.093, 1.178, 13.631], [5.651, 9.508, 15.309], [7.55, 8.353, 13.776], [9.624, 7.906, 7.686], [0.634, 9.522, 11.2], [2.645, 6.674, 13.219], [7.294, 10.221, 10.275], [4.085, 10.112, 10.761], [0.422, 7.996, 5.321], [3.717, 1.537, 15.121], [6.322, 6.02, 11.022], [5.174, 6.357, 9.955], [3.931, 3.467, 7.231], [6.352, 2.299, 7.331], [4.395, 0.877, 6.42], [0.125, 0.099, 5.263], [2.744, 9.601, 5.47], [7.725, 8.724, 10.625], [4.985, 10.35, 12.074], [9.46, 7.758, 6.051], [1.814, 8.4, 11.48], [7.792, 2.586, 6.677], [8.871, 6.288, 5.83], [7.157, 4.177, 12.786], [9.124, 1.904, 15.341], [8.714, 6.252, 11.942], [8.246, 1.367, 5.688], [9.08, 0.733, 16.418], [8.867, 2.793, 7.888], [2.093, 2.277, 13.032], [2.251, 5.004, 8.762], [7.91, 5.144, 8.212], [2.455, 6.919, 11.576], [3.472, 9.816, 8.243], [0.066, 9.283, 9.709], [1.753, 9.686, 18.075], [1.755, 2.906, 16.1], [1.289, 9.725, 23.414], [8.193, 9.708, 19.532], [8.027, 1.176, 17.694], [10.306, 7.885, 14.85], [8.357, 9.796, 16.163], [6.531, 6.227, 23.416], [3.008, 9.774, 19.766], [5.527, 2.684, 19.149], [1.603, 7.974, 21.597], [9.346, 9.73, 23.364], [9.343, 6.234, 23.371], [3.408, 4.251, 17.6], [8.645, 3.978, 17.507], [5.384, 0.977, 22.985], [4.134, 4.484, 21.404], [7.976, 6.23, 21.895], [5.335, 0.541, 17.427], [9.683, 7.971, 19.239], [4.133, 0.977, 21.399], [6.859, 4.479, 21.601], [4.453, 8.061, 19.377], [6.858, 0.978, 21.6], [5.564, 9.817, 19.56], [4.089, 6.237, 23.362], [8.27, 6.149, 19.723], [8.233, 5.736, 15.316], [5.388, 4.478, 22.988], [4.32, 0.996, 19.296], [6.858, 7.979, 21.603], [4.528, 4.575, 19.332], [1.607, 0.977, 21.597], [9.386, 0.978, 21.41], [9.345, 2.728, 23.366], [6.532, 9.729, 23.417], [1.604, 4.481, 21.591], [2.721, 9.726, 21.881], [4.09, 9.73, 23.354], [9.491, 1.004, 19.313], [8.605, 7.68, 15.524], [0.141, 0.976, 22.992], [9.385, 4.481, 21.412], [5.383, 7.978, 22.989], [2.746, 1.052, 17.984], [0.142, 4.477, 22.992], [-0.062, 0.598, 17.347], [0.139, 7.976, 22.995], [0.267, 6.272, 19.443], [1.288, 6.223, 23.415], [5.495, 6.354, 19.815], [1.288, 2.73, 23.408], [2.963, 6.012, 19.62], [3.081, 2.833, 19.785], [6.869, 3.012, 17.671], [2.724, 6.228, 21.883], [7.974, 9.729, 21.893], [4.091, 2.729, 23.353], [1.845, 2.888, 18.081], [6.532, 2.728, 23.412], [6.513, 0.29, 11.685], [0.62, 4.607, 17.676], [7.976, 2.728, 21.891], [9.613, 4.439, 19.222], [2.723, 2.73, 21.879], [3.008, 8.0, 18.041], [8.247, 2.745, 19.771], [9.386, 7.975, 21.411], [0.256, 2.622, 19.321], [1.765, 6.368, 17.931], [6.864, 9.663, 17.916], [4.133, 7.977, 21.401], [6.156, 4.909, 17.928], [0.24, 9.787, 19.536], [1.803, 8.46, 14.546], [0.988, 4.812, 14.179], [0.532, 8.024, 17.649], [5.71, 3.195, 16.019], [2.241, 6.459, 15.801], [4.249, 10.483, 16.016], [3.698, 3.296, 15.872], [5.52, 6.941, 14.572], [6.253, 4.965, 14.709], [8.561, 8.079, 12.097], [4.505, 1.19, 12.801], [10.222, 3.891, 15.606], [2.518, 10.211, 13.584], [6.903, 6.488, 18.489], [2.624, 9.641, 16.186], [8.3, 7.678, 17.66], [5.838, 7.952, 17.821], [8.046, 2.112, 11.965]]}, "run_times": ["melt and quench of 2 cells with the learned potential PET-MAD, 64 runs (164 atoms): 1,965 to 5,488 s each on 4 vCPUs (AMD EPYC, Intel Xeon).", "r²SCAN relaxation, 127 runs (164 atoms): 103 to 983 s each on 16 vCPUs (AMD EPYC, Intel Xeon).", "HSE06 single point, 4 runs (164 atoms): 441 to 606 s each on 16 vCPUs (AMD EPYC)."]}